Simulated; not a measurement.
{"formula": "Y4CNSe2", "space_group": "P2/m", "property": "relaxed structure and formation energy", "method": {"name": "r²SCAN", "program": "dft", "known_error": "On compounds other than oxides and halides in our tests, it missed measured formation enthalpies by 0.06 eV per atom and volumes by 1.6% on average. Its competing phases and elements may have used any of our builds. Put on one zero, their energies agreed within 0.13 meV per atom in nine of ten, but about one magnetic run in fifty ended in another state."}, "notes": ["A learned potential took the relaxation's first steps, and DFT finished it. No distortion of lower symmetry was looked for, except any that an order of spins or orbitals brings, so the crystal may be unstable against one.", "The hull is built from a list of measured and predicted phases of these elements, in the same method. Most of those were relaxed by a learned potential and then loosely by DFT, which in a few left the potential's cell as it was.", "In our tests the cohesive energies of 22 transition metals missed by 0.4 eV per atom on average, and a compound carries its elements' errors in proportion.", "The states at the Fermi level are averaged over about 0.1 eV.", "A label such as Y1 counts that element's sites, in the structure's order.", "Our list of phases has no other structure of this formula, so none was compared."], "values": {"formation_energy_eV_per_atom": -1.698, "energy_above_hull_meV_per_atom": 29, "cohesive_energy_eV_per_atom": 5.94, "band_gap_eV": 0.0, "states_at_fermi_level_per_eV_per_atom": 0.25, "unenhanced_sommerfeld_coefficient_mJ_per_K2_per_mol_of_atoms": 0.6, "density_g_per_cm3": 5.75, "volume_Å3_per_atom": 19.48, "magnetic_order": "none", "dimensions_of_bonding": 3, "is_polar": false, "nearest_neighbours_Å": {"Y–C": 2.51, "Y–N": 2.52, "Y–Se": 2.89}, "neighbours": {"Y1": "1 C at 2.51 Å, 2 N at 2.52 Å, 3 Se (2 at 2.89 and 1 at 2.90 Å) and 3 Y (1 at 3.39 and 2 at 3.40 Å) [YCN₂Se₃ octahedron, angles 80 to 95°]", "Y2": "2 C at 2.52 Å, 1 N at 2.52 Å, 3 Se at 2.89 Å and 3 Y at 3.40 Å [YC₂NSe₃ octahedron, angles 80 to 95°]", "C": "6 Y (2 at 2.51 and 4 at 2.52 Å)", "N": "6 Y at 2.52 Å", "Se1": "6 Y at 2.89 Å", "Se2": "6 Y (4 at 2.89 and 2 at 2.90 Å)"}, "lowest_mixture_of_other_formulas": [{"formula": "Y3CSe2", "space_group": "Fddd", "share_of_atoms": 0.75, "formation_energy_eV_per_atom": -1.649, "structure_is_by_analogy": true}, {"formula": "YN", "space_group": "Fm-3m", "share_of_atoms": 0.25, "formation_energy_eV_per_atom": -1.959, "structure_is_from": "the Materials Project"}], "energy_above_that_mixture_meV_per_atom": 29}, "structure": {"cell": {"a": 6.435, "b": 3.722, "c": 6.855, "beta": 108.31}, "sites": [["Y", "2m", 0.2651, 0, 0.799], ["Y", "2n", 0.2341, 0.5, 0.2036], ["C", "1a", 0, 0, 0], ["N", "1e", 0.5, 0.5, 0], ["Se", "1f", 0, 0.5, 0.5], ["Se", "1g", 0.5, 0, 0.5]], "relaxed_in": "r²SCAN", "before_relaxation": {"source": "a calculated one from the Alexandria database", "space_group": "P2/m", "cell": {"a": 6.454, "b": 3.732, "c": 6.883, "beta": 108.24}, "sites": [["Y", "2m", 0.2654, 0, 0.7992], ["Y", "2n", 0.2337, 0.5, 0.2037], ["C", "1a", 0, 0, 0], ["N", "1e", 0.5, 0.5, 0], ["Se", "1f", 0, 0.5, 0.5], ["Se", "1g", 0.5, 0, 0.5]]}}, "notes_on_the_results": {"notes": ["Through its 1 C, 2 N and 3 Se, Y1 shares edges with 12 Y, and corners with 6 Y (Y–C/N/Se–Y 180°). Through its 2 C, 1 N and 3 Se, Y2 shares edges with 12 Y, and corners with 6 Y (Y–C/N/Se–Y 180°).", "The formation energy is relative to hcp Y (ferromagnetic in r²SCAN, unlike the real metal; the moments lower that metal by about 40 meV per Y atom), graphite, N₂ molecules and trigonal Se.", "No lower state came from starting with parallel spins."]}, "run_times": {"relaxation_and_ground_state": ["The learned potential PET-MAD, first guess at the structure, which DFT may not use (8 atoms): 13 s on 4 vCPUs (AMD EPYC).", "r²SCAN single point, 4 runs (8 atoms): from 10 s (200 k-points, light settings) to 19 s (200 k-points, spin-polarised, light settings) on 4 vCPUs (AMD EPYC), summing to 56 s.", "r²SCAN single point (8 atoms, 560 k-points): 10 s on 16 vCPUs (AMD EPYC).", "r²SCAN relaxation (8 atoms, 240 k-points, 5 steps): 11 s on 16 vCPUs (AMD EPYC).", "r²SCAN single point with band energies (8 atoms, 300 k-points, bands at 401 k-points): 10 s on 16 vCPUs (AMD EPYC).", "Together these used 13 vCPU-minutes."]}}